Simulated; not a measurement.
{"formula": "La4Ni2Ru", "space_group": "I-42d", "property": "Mössbauer parameters", "of": {"nucleus": "99Ru"}, "method": {"name": "r²SCAN", "program": "dft", "known_error": "In our tests its isomer shifts missed 11 measured ones by 0.06 mm/s on average, of a range of 1.9."}, "notes": ["The parameters are for atoms at rest. Velocities are for the γ ray of 89.4 keV. The coupling is eQVzz, for the excited level's tabulated quadrupole moment Q of +231 mb (Stone, IAEA, INDC(NDS)-0833, 2021).", "The isomer shift is against Ru metal, from the density at the nucleus by a straight line that is fitted to the measured shifts of 11 sites. Four of those are complex ions, which we calculated in salts of our own choice. We haven't compared this nucleus's calculated couplings with measured ones."], "structure": {"cell": {"a": 8.851, "c": 9.008}, "sites": [["La", "16e", 0.0486, 0.1997, 0.3187], ["Ni", "8d", 0.3889, 0.25, 0.125], ["Ru", "4a", 0, 0, 0]], "relaxed_in": "r²SCAN", "starting_structure": "a calculated one from the Alexandria database"}, "values": {"sites": {"Ru": {"isomer_shift_mm_per_s": 0.25, "quadrupole_coupling_mm_per_s": -1.01, "Vzz_1e21_V_per_m2": -13.0, "asymmetry": 0, "Vzz_axis": "along c"}}}, "ground_state": {"method": "r²SCAN", "program": "dft", "energy_above_hull_meV_per_atom": 43, "magnetic_order": "none"}, "notes_on_the_results": {"notes": ["By Löwdin's projections, Ru's d orbitals hold 7.57 electrons, and dxy + dx²−y² − (dxz + dyz)/2 − dz² is −0.05, with z along the axis of Vzz. These counts move charge from anions to cations, so they compare only between sites with like neighbours, and to about 0.03 electron. A positive imbalance makes Vzz more positive, but uneven p orbitals, which aren't counted, often outweigh it."]}, "run_times": {"this_property": ["r²SCAN single point with electric field gradients (14 atoms, 500 k-points): 26 s on 16 vCPUs (AMD EPYC).", "r²SCAN single point with electric field gradients (14 atoms, 256 k-points): 58 s on 4 vCPUs (AMD EPYC).", "r²SCAN single point (14 atoms, 256 k-points): 84 s on 4 vCPUs (AMD EPYC).", "Together these used 16 vCPU-minutes."]}}